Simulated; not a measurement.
{"formula": "Ce15B8N25", "space_group": "R-3c", "property": "relaxed structure and ground state", "method": {"name": "B3LYP", "program": "The DFT code and perhaps", "in_general": "The crystal is relaxed with density functional theory in a plane-wave PAW code, using B3LYP, a hybrid functional that was fitted to molecules, with a fifth of exact exchange, with spin. DFT starts from a learned potential's guess (PET-MAD or PET-OMat) where that lies near the starting structure, and from the starting structure too where the guess goes far. A few collinear magnetic orders are tried wherever a moment survives, and the relaxation keeps the starting symmetry unless such an order lowers it. All this is at 0 K, for perfectly ordered crystals, without zero-point energy, spin–orbit coupling, a Hubbard U or long-range dispersion forces. Here r²SCAN relaxes each crystal first and searches its magnetic orders. B3LYP then relaxes it again on a coarser k-mesh, and its energy is corrected to the usual mesh by the change that r²SCAN shows between the two. In HSE06, where we tested it, that leaves an error of about 2 meV per atom in an insulator, and up to 20 in a metal. Where both functionals give a crystal no moments and a gap of over 0.15 eV, and r²SCAN shows that the coarser mesh displaces its structure, that is corrected in the same way.", "caveats": ["Elemental Ce has several states of the f electrons in B3LYP, and we haven't checked that the lowest is found. So a formation energy is less sure than usual."]}, "notes": ["Ce's 4f electrons are in the valence. Functionals often place such levels poorly, and we haven't tested B3LYP on them.", "Elemental Ce has several states of the f electrons in B3LYP, and we haven't checked that the lowest is found. So a formation energy is less sure than usual."], "values": {"volume_Å3_per_atom": 13.35, "density_g_per_cm3": 6.58, "formation_energy_eV_per_atom": -1.431, "band_gap_eV": 0.81, "least_direct_gap_eV": 0.81, "magnetic_order": "ferromagnetic", "net_spin_moment_μB_per_formula_unit": 9.0, "largest_atomic_spin_moment_μB": 0.94}, "structure": {"cell": {"a": 14.533, "c": 21.026}, "sites": [["Ce", "18e", 0.1508, 0, 0.25], ["Ce", "36f", 0.0032, 0.2596, 0.8374], ["Ce", "36f", 0.0133, 0.1569, 0.07], ["B", "12c", 0, 0, 0.1682], ["B", "36f", 0.0215, 0.4585, 0.6256], ["N", "6b", 0, 0, 0], ["N", "36f", 0.0022, 0.2124, 0.9521], ["N", "36f", 0.0126, 0.4884, 0.421], ["N", "36f", 0.0171, 0.1065, 0.8281], ["N", "36f", 0.0554, 0.4482, 0.8268]], "relaxed_in": "B3LYP", "starting_structure": "a measured one from the Crystallography Open Database", "before_relaxation": {"space_group": "R-3c", "cell": {"a": 14.5, "c": 21.155}, "sites": [["Ce", "18e", 0.1494, 0, 0.25], ["Ce", "36f", 0.0018, 0.2597, 0.8373], ["Ce", "36f", 0.0161, 0.158, 0.0719], ["B", "12c", 0, 0, 0.165], ["B", "36f", 0.029, 0.469, 0.626], ["N", "6b", 0, 0, 0], ["N", "36f", 0.003, 0.207, 0.957], ["N", "36f", 0.0077, 0.4833, 0.4203], ["N", "36f", 0.0147, 0.1063, 0.8333], ["N", "36f", 0.044, 0.453, 0.821]]}}, "measured": ["The calculation began from the structure of COD 1511691 (Gaude et al., Journal of Solid State Chemistry, 1985, doi:10.1016/0022-4596(85)90311-1)."], "notes_on_the_results": {"notes": ["Relaxed Ce₁₅B₈N₂₅: space group R-3c, 96 atoms in the primitive cell, 13.35 Å³ per atom, 6.58 g/cm³", "Neighbours: Ce1 has 8 N at 2.37 to 2.70 Å, 4 B (2 at 2.74 and 2 at 2.79 Å) and 10 Ce at 3.71 to 3.79 Å. Ce2 has 8 N at 2.34 to 3.08 Å, 4 B (3 at 2.85 to 3.09 and 1 at 3.75 Å) and 9 Ce at 3.68 to 3.98 Å [1 more B at 3.95 Å]. Ce3 has 9 N at 2.44 to 3.22 Å, 4 B (3 at 2.97 to 3.05 and 1 at 3.82 Å) and 9 Ce at 3.67 to 3.98 Å [1 more B at 4.07 Å]. B1 and B2 have 3 N at 1.44 to 1.48 Å. N1 has 6 Ce at 2.64 Å. N2 and N3 have 1 B at 1.47 to 1.48 Å and 5 Ce at 2.48 to 2.92 Å. N4 has 1 B at 1.44 Å and 5 Ce (2 at 2.34 to 2.37 and 3 at 2.70 to 2.95 Å). N5 has 1 B at 1.45 Å and 5 Ce (3 at 2.44 to 2.48 and 2 at 3.08 to 3.22 Å).", "Formation energy: −1.431 eV per atom, from double hcp Ce (space group P6_3/mmc, ferromagnetic in the lowest state that our search found in B3LYP; B3LYP puts this form 18 meV per atom lower than fcc Ce), α-rhombohedral B (space group R-3m) and N₂ molecules.", "Magnetism: ferromagnetic, with a net moment of 9.00 μB per formula unit (μ₀M = 0.164 T). The pairs that N bridges at over 140° are Ce–N–Ce at 5.14 to 5.51 Å (157 to 180°). The moments within atomic spheres, whose radii are about 0.4 of each atom's shortest bond and so grow with it, are Ce2 0.54, Ce3 0.94, N1 −0.04, N2 −0.04 μB. This order is the lowest that a search in r²SCAN found from 80 collinear starts. r²SCAN ranked the orders without a gap, which changes the couplings, so an order that wasn't tried in B3LYP may lie lower. B3LYP didn't give both parallel and opposed spins in states that can be compared, so no energy between orders is given.", "B3LYP began from the starting structure, and ran on a coarser k-mesh. r²SCAN makes this crystal a metal, unlike B3LYP, so it can't correct the energy for that mesh, which may leave it off by a few meV per atom.", "r²SCAN had relaxed the crystal to 12.73 Å³ per atom.", "The first relaxation, in r²SCAN, ended with no gap, so B3LYP was also started from the starting structure. That start ended 13 meV per atom lower. The second one's result is given.", "Band gap (B3LYP): 0.81 eV, direct, at a point near k = (0, 0.17, 1.33). Both edges belong to the majority spin. Here k is in the reciprocal axes of the conventional cell. On this structure r²SCAN has no gap."]}, "run_times": {"this_calculation": ["The learned potential PET-MAD, first guess at the structure, which DFT may not use (96 atoms): 20 s on 4 vCPUs (AMD EPYC).", "r²SCAN single point, 31 runs (96 atoms): from 2.2 min (32 k-points, light settings) to 69 min (72 k-points, spin-polarised) on 16 vCPUs, summing to 8.2 h.", "r²SCAN single point, 141 runs (96 atoms, spin-polarised): from 3.6 min to 4.1 h (both of those: 32 k-points, light settings) on 32 vCPUs, summing to 226 h.", "r²SCAN relaxation, 2 runs (96 atoms, 50 k-points): 12 min (8 steps) and 2.8 h (spin-polarised, 9 steps) on 16 vCPUs.", "r²SCAN relaxation (96 atoms, 50 k-points, spin-polarised, 12 steps): 8.9 h on 32 vCPUs (AMD EPYC).", "r²SCAN single point, with its SCF unconverged, 137 runs (96 atoms, spin-polarised): from 7.8 min (3×3×3 k-mesh) to 2.4 h (32 k-points, light settings) on 16 vCPUs, summing to 90 h.", "r²SCAN single point, with its SCF unconverged, 6 runs (96 atoms, spin-polarised): from 54 min (80 k-points) to 4.1 h (108 k-points) on 32 vCPUs, summing to 16 h.", "r²SCAN relaxation, with its SCF unconverged, 3 runs (96 atoms, 50 k-points, spin-polarised): 31 min to 1.9 h each on 16 vCPUs (AMD EPYC), summing to 4.0 h.", "r²SCAN relaxation, out of memory (96 atoms, 50 k-points, spin-polarised): 20 s on 32 vCPUs (AMD EPYC).", "r²SCAN single point, out of memory, 3 runs (96 atoms, spin-polarised): from 6 s (80 k-points) to 11 s (108 k-points) on 32 vCPUs (AMD EPYC), summing to 25 s.", "r²SCAN+U single point, 10 runs (96 atoms): from 5.1 min (32 k-points, light settings) to 66 min (32 k-points, spin-polarised, light settings) on 16 vCPUs, summing to 3.1 h.", "r²SCAN+U single point, 88 runs (96 atoms, spin-polarised): from 8.3 min to 4.4 h (both of those: 32 k-points, light settings) on 32 vCPUs, summing to 189 h.", "r²SCAN+U search for the lowest filling of the orbitals (96 atoms, 4 k-points, spin-polarised, light settings): 24 min on 32 vCPUs (AMD EPYC).", "r²SCAN+U search for the lowest filling of the orbitals (96 atoms, 4 k-points, spin-polarised, light settings): 30 min on 16 vCPUs (Intel Xeon).", "r²SCAN+U single point, with its SCF unconverged, 32 runs (96 atoms, spin-polarised): from 16 min (3×3×3 k-mesh) to 2.1 h (32 k-points, light settings) on 16 vCPUs, summing to 36 h.", "r²SCAN+U single point, with its SCF unconverged, 60 runs (96 atoms, spin-polarised): from 28 min (32 k-points, light settings) to 4.2 h (108 k-points) on 32 vCPUs, summing to 58 h.", "r²SCAN+U single point, out of memory, 5 runs (96 atoms, spin-polarised): from 2 s to 17 s (both of those: 80 k-points) on 32 vCPUs (AMD EPYC), summing to 42 s.", "B3LYP single point, 6 runs (96 atoms, 4 k-points, spin-polarised): 56 min to 1.8 h each on 32 vCPUs, summing to 7.7 h.", "PBEsol+U single point, 5 runs (96 atoms, 4 k-points, spin-polarised): 1.8 min to 2.1 h each on 16 vCPUs, summing to 4.0 h.", "PBEsol+U single point (96 atoms, 4 k-points, spin-polarised): 58 min on 32 vCPUs (AMD EPYC).", "PBEsol+U search for the lowest filling of the orbitals, with its SCF unconverged, 4 runs (96 atoms, 4 k-points, spin-polarised, light settings): 11 to 15 min each on 4 vCPUs (Intel Xeon), summing to 48 min.", "B3LYP single point, with its SCF unconverged, 6 runs (96 atoms, 4 k-points, spin-polarised): 9.8 to 60 min each on 32 vCPUs, summing to 2.9 h.", "B3LYP single point, unfinished, 2 runs (96 atoms, 4 k-points, spin-polarised): 10 h each on 32 vCPUs.", "PBEsol+U single point, with its SCF unconverged, 8 runs (96 atoms, 4 k-points, spin-polarised): 4.2 to 81 min each on 16 vCPUs, summing to 7.9 h.", "B3LYP relaxation, 3 runs (96 atoms, 4 k-points, spin-polarised): from 6.9 h (9 steps) to 9.3 h (14 steps) on 32 vCPUs, summing to 25 h.", "PBEsol+U search for the lowest filling of the orbitals (96 atoms, 4 k-points, spin-polarised, light settings): 66 min on 16 vCPUs (AMD EPYC).", "B3LYP relaxation, with its SCF unconverged, 2 runs (96 atoms, 4 k-points, spin-polarised): 22 to 46 min each on 32 vCPUs (Intel Xeon).", "r²SCAN single point with band energies, 2 runs (96 atoms, 80 k-points, spin-polarised): 15 min (bands at 16 k-points) and 17 min (bands at 44 k-points) on 16 vCPUs (AMD EPYC).", "B3LYP single point with band energies, 3 runs (96 atoms, 4 k-points, spin-polarised): from 67 min (bands at 3 k-points) to 1.7 h (bands at 6 k-points) on 32 vCPUs (Intel Xeon), summing to 4.3 h.", "Together these used 20432 vCPU-hours."]}}